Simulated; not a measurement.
{"formula": "Ni12AlAs3", "space_group": "P4/mmm", "property": "plasma frequency and Fermi velocity", "method": {"name": "r²SCAN", "program": "The DFT code and BoltzTraP2 26.3.1", "known_error": "In our tests on 28 metals, its plasma frequencies missed the measured ones by 13% in the median and were mostly too high, most of all in the magnets Fe and FeSn, at 1.7 and 2.6 times the measured."}, "notes": ["BoltzTraP2 interpolated the bands from 1805 irreducible k-points. The sums over the Fermi surface are at 300 K, without spin–orbit coupling. The plasma frequency is Drude's, unscreened. All electrons are taken to have one mean free path λ, which isn't calculated. Correlations that make electrons heavier are left out."], "values": {"plasma_frequency_eV": 2.64, "rms_fermi_velocity_1e5_m_per_s": 2.25, "resistivity_times_mean_free_path_1e-16_ohm_m2": 17.3, "lowest_plasma_frequency_eV": 1.96, "highest_plasma_frequency_eV": 2.93, "resistivity_times_mean_free_path_along_best_axis_1e-16_ohm_m2": 14.0, "resistivity_times_mean_free_path_along_worst_axis_1e-16_ohm_m2": 31.9}, "structure": {"cell": {"a": 3.541, "c": 14.188}, "sites": [["Ni", "1a", 0, 0, 0], ["Ni", "1b", 0, 0, 0.5], ["Ni", "2g", 0, 0, 0.2519], ["Ni", "4i", 0, 0.5, 0.1253], ["Ni", "4i", 0, 0.5, 0.3751], ["Al", "1c", 0.5, 0.5, 0], ["As", "1d", 0.5, 0.5, 0.5], ["As", "2h", 0.5, 0.5, 0.2456]], "relaxed_in": "r²SCAN", "starting_structure": "a calculated one from the Alexandria database"}, "ground_state": {"method": "r²SCAN", "program": "dft", "energy_above_hull_meV_per_atom": 51, "magnetic_order": "none"}, "notes_on_the_results": {"notes": ["The plasma frequency is 2.93 eV in the ab plane and 1.96 along c, with a root mean square of 2.64. On their own k-mesh, these sums have 0.59 states per eV and atom at the Fermi level.", "The resistivity times λ is 14.0 × 10⁻¹⁶ Ω m² in the ab plane and 31.9 along c, with a harmonic mean of 17.3."]}, "run_times": {"this_property": ["r²SCAN single point with band energies, 12 runs (16 atoms, 256 k-points): from 10 s (bands at 56 k-points) to 49 s (bands at 320 k-points) on 16 vCPUs, summing to 5.7 min.", "BoltzTraP2, band interpolation and Boltzmann transport, 5 runs (16 atoms, 13 bands): from 3 s (300 irreducible k-points) to 29 s (1,805 irreducible k-points) on 4 vCPUs (AMD EPYC), summing to 49 s.", "Together these used 94 vCPU-minutes."]}}